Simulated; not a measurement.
{"formula": "Nd2Ni2Al", "space_group": "Immm", "property": "orbital make-up of the electronic states", "method": {"name": "r²SCAN, with Löwdin's projections of the states", "program": "our DFT code", "known_error": "In our tests on 61 crystals, our DFT code and VASP agreed within 0.05 eV on a centre and 1 point on a share nine times in ten, but another choice of orbitals often changes a share by 10 to 60% of itself, and typically moves a centre by 0.1 eV, or by 0.3 for an early metal's d and 0.7 for a metal's p."}, "notes": ["Our DFT code projects the states on free atoms' orbitals, made orthogonal by Löwdin's method, and our own script averages over energy, so counts and shares are approximate.", "A shell's centre is the mean energy of the middle 80% of its filled states, over all its element's atoms, and its marks are the means around their 10% and 90% points. Its count includes its share of the bonds, so a formally empty shell has one too.", "Energies are from the Fermi level, and states are counted down to −12 eV, or −17 for Nd 5d and Al 3p. A shell may have gaps between its marks, so its centre is a mean and needn't be a level. Weight in a distant band can pull a mark far out, and the centre too.", "Densities of states are of both spins, and are converged to about 5%, except beside narrow peaks and in dips. Those at the Fermi level are averaged over about 0.1 eV, so beside a steep edge they take in its tail.", "The rest of the states lies in shells that aren't named, such as most elements' outer s, or in no orbital, as between the atoms. Most metals' empty p shells aren't projected on, so their neighbours' counts and shares take in part of that weight.", "The d shell of Nd is wide enough to take in part of the neighbours' states, so its weight in the filled states and at the Fermi level can be too high.", "The remaining notes are on the crystal's structure and ground state.", "Nd is calculated as trivalent, with its 4f electrons held in the core, so their moment and levels are left out. Its PAW file is pslibrary's, regenerated with an added f projector that was set by agreement with VASP."], "values": {"filled_shells": {"Nd 5d": {"electrons_per_atom": 2.3, "centre_eV": -2.06, "lower_mark_eV": -4.5, "upper_mark_eV": -0.3}, "Ni 3d": {"electrons_per_atom": 8.9, "centre_eV": -1.85, "lower_mark_eV": -2.7, "upper_mark_eV": -1.0}, "Al 3p": {"electrons_per_atom": 2.3, "centre_eV": -2.29, "lower_mark_eV": -4.2, "upper_mark_eV": -0.3}}, "states_at_the_fermi_level_per_eV_per_atom": 0.68, "mean_states_per_eV_per_atom_in_ranges_from_the_fermi_level": {"−1.5 to 0 eV": 0.97, "−0.3 to 0 eV": 0.81, "0 to 0.3 eV": 0.67, "0 to 1.5 eV": 0.86}, "shares_at_the_fermi_level_percent": {"Nd 5d": 43, "Ni 3d": 28, "Al 3p": 18, "the rest": 10}, "states_at_the_fermi_level_per_eV_per_atom_of_its_element": {"Nd 5d": 0.73, "Ni 3d": 0.49, "Al 3p": 0.63}}, "structure": {"cell": {"a": 4.252, "b": 5.459, "c": 8.619}, "sites": [["Nd", "4i", 0, 0, 0.2997], ["Ni", "4g", 0, 0.2578, 0], ["Al", "2b", 0, 0.5, 0.5]], "relaxed_in": "r²SCAN", "starting_structure": "a calculated one from the Materials Project"}, "ground_state": {"method": "r²SCAN", "program": "our DFT code", "energy_above_hull_meV_per_atom": 3, "magnetic_order_without_4f_moments": "none"}, "notes_on_the_results": {"notes": ["Within 1.5 eV of the Fermi level the density of states, per eV and atom and averaged over about 0.1 eV, is highest (1.78) at −1.25 eV. Within 1.5 eV of the Fermi level it is lowest (0.62) at +0.10 eV."]}, "run_times": {"this_property": ["Our DFT code, r²SCAN single point with density of states (5 atoms, 9×9×9 k-mesh, 17×17×17 k-mesh for the density of states): 19 s on 16 vCPUs (AMD EPYC)."]}}